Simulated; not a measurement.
{"material": "IrSn on Ga₂AsP(001)", "family": "metallic compounds on III–V and II–VI semiconductors", "design": {"semiconductor": "Ga2AsP", "face": "(001)", "contact": "IrSn"}, "name": "IrSn on Ga₂AsP(001)", "semiconductor": "Ga2AsP", "semiconductor_face": "(001)", "contact": "IrSn", "contact_structure": "relaxed from COD 1522618", "contact_space_group": "P6_3/mmc", "spin": "none, so any magnetic order is left out", "terminating_element": null, "segregated_element": null, "method": "Periodic cells of alternating semiconductor and contact, each with two interfaces and its own orientation of the contact, which takes the strain. The learned potential PET-MAD chose each cell's endings and arrangement. Our DFT code then relaxed all but the semiconductor's middle in r²SCAN (PAW, 480 eV). A barrier joins r²SCAN's Fermi level to the bulk's HSE06 band edges through the electrostatic potential in that middle, with spin–orbit coupling in the valence edge. It and the interface energy are means of the cell's two interfaces. The interface energy is against the bulk semiconductor and the strained contact, whose strain energy is the learned potential's, at the chemical potentials given, and against the pure element for any added atoms. A relaxation has settled once its forces are under 0.12 eV/Å and the next step promises under 0.03 eV, or once they are under 0.35 eV/Å and two steps have gained under 0.03 eV.", "check_against_measurements": {"summary": "This method failed its comparison with measurements on such contacts. Against 47 published barriers of cleanly laid contacts on III–V crystals, nearly all pure metals and two on an antimony-covered face, it was 0.30 eV off (root mean square), and 0.19 eV too low on average. The difference between two contacts on one crystal was 0.22 eV off, which is worse than the 0.17 eV of predicting none, though the difference between two semiconductors under one metal did beat that. These compounds, the ordered alloys and interface energies are unchecked. So these values are this method's, and aren't known to be a real contact's.", "properties": {}}, "notes": ["arsenic's chemical potential is against its layers as r²SCAN relaxed them, which lie much further apart than in grey arsenic", "every interface is clean and at 0 K; the search lets the outer 3 to 4 Å of each crystal mix, which for a reactive metal can take up most or all of the contact, as that may be only 11 Å thick", "the search is short and can miss the lowest arrangement, and the barriers have no image lowering or band bending", "the k-mesh is shifted to leave out the zone's centre, so states at a band's very edge aren't sampled; a negative barrier means that the Fermi level lies in the band, and its size is rough", "VASP supplied the band edges' small steps from the k-mesh to the true extrema, and the spin–orbit shift", "Ga₂AsP is an ordered crystal, which stands for the alloy with equal parts"], "electron_barrier_eV": 1.21, "hole_barrier_eV": 0.6, "hse06_band_gap_eV": 1.81, "interface_energy_J_per_m2": 0.73, "values_are": "means over the cells", "cells_without_a_result": 0, "barrier_standard_error_eV": 0.07, "barrier_standard_error_is": "from the 0.14 eV by which such a contact's cells usually scatter", "chemical_potentials_against_the_elements_eV": {"Ga": -0.32, "As": -0.64, "P": -0.64, "Ir": -0.32, "Sn": -0.32}, "cells": [{"contact_face": "(10-11)", "contact_strains_percent": [4.0, -1.4], "area_angstrom2": 108.1, "formula": "As28Ga56Ir37P28Sn40", "electron_barrier_eV": 1.15, "hole_barrier_eV": 0.66, "interface_energy_J_per_m2": 0.76, "rough_electron_barriers_at_the_semiconductors_upper_and_lower_faces_from_the_field_in_its_middle_eV": [1.22, 1.07], "k_mesh": [4, 2, 1], "largest_force_eV_per_angstrom": 0.076, "relaxation_settled": true, "thickest_mixed_layer_angstrom": 0.0, "contact_atoms": 77, "contact_atoms_over_3.6_angstrom_from_the_semiconductors": 51, "structure_from_the_learned_potential": {"lattice_angstrom": [[3.93, 7.861, 0.0], [-11.791, 3.931, 0.0], [-2.14, 1.064, 36.975]], "species": ["Ir", "Ir", "Ir", "Ir", "Sn", "Sn", "Sn", "Sn", "Ir", "Ir", "Ir", "Ir", "Sn", "Sn", "Sn", "Sn", "Sn", "Ir", "Ir", "Ir", "Sn", "Sn", "Sn", "Ir", "Ga", "As", "As", "As", "As", "As", "As", "As", "Ga", "Ga", "Ga", "Ga", "Ga", "Ga", "Ga", "P", "P", "P", "P", "P", "P", "P", "Ga", "Ga", "Ga", "Ga", "Ga", "Ga", "Ga", "As", "As", "As", "As", "As", "As", "As", "Ga", "Ga", "Ga", "Ga", "Ga", "Ga", "Ga", "P", "P", "P", "P", "P", "P", "P", "Ga", "Ga", "Ga", "Ga", "Ga", "Ga", "Ga", "As", "As", "As", "As", "As", "As", "As", "Ga", "Ga", "Ga", "Ga", "Ga", "Ga", "Ga", "P", "P", "P", "P", "P", "P", "P", "Ga", "Ga", "Ga", "Ga", "Ga", "Ga", "Ga", "As", "As", "As", "As", "As", "As", "As", "Ga", "Ga", "Ga", "Ga", "Ga", "Ga", "Ga", "P", "P", "P", "P", "P", "P", "P", "Ga", "Ga", "Ga", "Ga", "Ga", "Ga", "Ir", "Sn", "Sn", "Ir", "Ir", "Sn", "Sn", "Sn", "Ir", "Ir", "Sn", "Sn", "Sn", "Ir", "Ir", "Ir", "Ir", "Sn", "Sn", "Sn", "Sn", "Ir", "Ir", "Ir", "Ir", "Sn", "Sn", "Sn", "Sn", "Ir", "Ir", "Ir", "Ir", "Sn", "Sn", "Sn", "Sn", "Ir", "Ir", "Ir", "Ir", "Sn", "Sn", "Sn", "Sn", "Ir", "Ir", "Ir", "Ir", "Sn", "Sn", "Sn", "Sn"], "cartesian_positions_angstrom": [[-2.232, 9.633, -15.847], [1.643, 3.779, -15.848], [-2.137, 2.777, -15.826], [-6.129, 8.61, -15.752], [-7.729, 6.391, -15.446], [0.266, 8.41, -15.391], [0.366, 1.419, -15.41], [-3.663, 7.36, -15.254], [-6.826, 3.986, -14.26], [1.135, 6.056, -14.158], [-6.804, 10.874, -14.1], [-2.878, 4.91, -13.855], [-1.822, 2.453, -13.255], [-2.022, 9.494, -13.23], [1.814, 3.688, -13.201], [-6.204, 8.466, -13.097], [-5.262, 5.494, -12.845], [-7.758, 6.252, -12.708], [0.372, 8.389, -12.633], [0.542, 1.452, -12.569], [-1.049, 6.203, -12.527], [2.864, 7.152, -12.46], [-8.84, 3.847, -12.459], [-3.692, 7.594, -12.312], [-3.425, 4.044, -11.465], [-4.0, 9.59, -10.759], [-3.838, 1.827, -10.576], [0.078, 2.476, -10.391], [-7.875, 6.802, -10.362], [-7.94, 9.336, -10.326], [-0.01, 5.066, -10.287], [-3.878, 6.127, -10.272], [-5.931, 1.948, -9.202], [-5.871, 9.753, -9.054], [-1.941, 1.953, -9.018], [-9.779, 6.085, -8.944], [-5.933, 6.09, -8.947], [1.963, 5.762, -8.863], [-1.885, 5.779, -8.844], [-5.952, 3.95, -7.789], [-9.795, 3.96, -7.795], [-1.901, 7.877, -7.696], [1.985, 7.831, -7.694], [-2.048, 3.84, -7.542], [-5.846, 7.939, -7.515], [1.942, 3.925, -7.42], [-7.869, 3.93, -6.338], [-7.827, 7.872, -6.21], [-4.037, 3.922, -6.285], [-3.844, 7.866, -6.266], [0.04, -0.005, -6.336], [-0.072, 3.921, -6.212], [0.027, 7.875, -6.298], [-7.861, 5.896, -4.842], [-7.861, 9.827, -4.842], [-3.93, 5.896, -4.842], [-3.93, 9.827, -4.842], [0.0, 1.965, -4.842], [0.0, 5.896, -4.842], [-3.93, 1.965, -4.842], [-9.826, 5.896, -3.402], [1.965, 5.896, -3.402], [-5.896, 5.896, -3.402], [-5.896, 9.827, -3.402], [-1.965, 1.965, -3.402], [-1.965, 5.896, -3.402], [-1.965, 9.827, -3.402], [-9.826, 3.931, -2.06], [1.965, 3.931, -2.06], [-5.896, 3.931, -2.06], [-5.896, 7.862, -2.06], [1.965, 7.862, -2.06], [-1.965, 3.931, -2.06], [-1.965, 7.862, -2.06], [-7.861, 3.931, -0.719], [-7.861, 7.862, -0.719], [-3.93, 3.931, -0.719], [-3.93, 7.862, -0.719], [0.0, 0.0, -0.719], [0.0, 3.931, -0.719], [0.0, 7.862, -0.719], [-7.861, 5.896, 0.719], [-7.861, 9.827, 0.719], [-3.93, 5.896, 0.719], [-3.93, 9.827, 0.719], [0.0, 1.965, 0.719], [0.0, 5.896, 0.719], [-3.93, 1.965, 0.719], [-9.826, 5.896, 2.159], [1.965, 5.896, 2.159], [-5.896, 5.896, 2.159], [-5.896, 9.827, 2.159], [-1.965, 1.965, 2.159], [-1.965, 5.896, 2.159], [-1.965, 9.827, 2.159], [-9.826, 3.931, 3.501], [1.965, 3.931, 3.501], [-5.896, 3.931, 3.501], [-5.896, 7.862, 3.501], [1.965, 7.862, 3.501], [-1.965, 3.931, 3.501], [-1.965, 7.862, 3.501], [-7.861, 3.931, 4.842], [-7.861, 7.862, 4.842], [-3.93, 3.931, 4.842], [-3.93, 7.862, 4.842], [0.0, 0.0, 4.842], [0.0, 3.931, 4.842], [0.0, 7.862, 4.842], [-7.853, 5.877, 6.235], [-7.897, 9.85, 6.29], [-3.907, 5.894, 6.275], [-3.996, 9.828, 6.315], [0.007, 1.956, 6.261], [0.057, 5.931, 6.331], [-3.915, 1.942, 6.264], [-5.903, 5.842, 7.647], [-9.794, 5.874, 7.664], [-1.97, 9.738, 7.656], [-1.942, 5.93, 7.712], [-1.945, 1.916, 7.715], [-6.002, 9.914, 7.796], [2.021, 6.093, 7.856], [1.956, 3.953, 8.919], [-5.954, 7.791, 8.992], [-2.019, 3.93, 8.978], [-5.982, 3.852, 8.99], [-1.894, 7.833, 9.124], [-9.996, 4.071, 9.246], [2.233, 8.062, 9.357], [0.0, 3.315, 10.114], [-3.999, 3.318, 10.144], [-3.97, 8.196, 10.212], [-7.991, 3.354, 10.278], [-7.94, 7.802, 10.301], [0.125, 8.118, 10.623], [0.16, 0.867, 10.795], [0.961, 5.805, 12.238], [-6.849, 10.506, 12.255], [-4.286, 9.379, 12.267], [-4.219, 2.204, 12.299], [-2.693, 4.335, 12.62], [-6.643, 3.634, 12.593], [-9.681, 5.912, 12.588], [-8.355, 8.244, 12.59], [-0.192, 3.38, 12.551], [-1.72, 1.146, 12.738], [-5.854, 7.264, 12.923], [-1.978, 8.066, 12.908], [-4.915, 4.888, 13.97], [-1.076, 5.747, 14.017], [-8.951, 3.732, 13.988], [2.849, 6.679, 13.966], [-4.177, 2.456, 15.11], [-4.171, 9.254, 15.106], [-0.184, 3.428, 15.252], [-8.113, 8.361, 15.289], [-9.549, 6.113, 15.352], [-1.73, 1.207, 15.415], [-5.66, 7.042, 15.573], [-1.656, 8.059, 15.543], [-11.079, 3.907, 15.678], [0.771, 6.801, 15.721], [-7.144, 4.817, 15.702], [-3.195, 5.899, 15.823], [1.552, 4.499, 16.966], [-2.394, 3.534, 16.842], [-6.282, 9.464, 16.868], [-6.314, 2.52, 16.856], [-1.571, 1.251, 18.124], [-1.555, 8.116, 18.248], [-9.346, 6.145, 18.11], [-5.511, 7.239, 18.26], [0.9, 6.869, 18.415], [-3.098, 5.878, 18.489], [-10.904, 3.95, 18.362], [-6.908, 4.939, 18.396], [-8.409, 9.543, 18.557], [-0.655, 4.674, 18.494], [-4.504, 10.584, 18.49], [-4.514, 3.602, 18.49], [0.248, 2.436, 19.732], [0.272, 9.29, 19.884], [-7.642, 7.287, 19.941], [-3.695, 8.332, 19.881], [1.101, 6.998, 21.079], [-2.925, 6.13, 21.192], [-10.788, 4.076, 21.031], [-6.72, 5.02, 21.092]]}, "structure_relaxed_in_r2scan": {"lattice_angstrom": [[3.93, 7.861, 0.0], [-11.791, 3.931, 0.0], [-2.144, 1.025, 36.949]], "species": ["Ir", "Ir", "Ir", "Ir", "Sn", "Sn", "Sn", "Sn", "Ir", "Ir", "Ir", "Ir", "Sn", "Sn", "Sn", "Sn", "Sn", "Ir", "Ir", "Ir", "Sn", "Sn", "Sn", "Ir", "Ga", "As", "As", "As", "As", "As", "As", "As", "Ga", "Ga", "Ga", "Ga", "Ga", "Ga", "Ga", "P", "P", "P", "P", "P", "P", "P", "Ga", "Ga", "Ga", "Ga", "Ga", "Ga", "Ga", "As", "As", "As", "As", "As", "As", "As", "Ga", "Ga", "Ga", "Ga", "Ga", "Ga", "Ga", "P", "P", "P", "P", "P", "P", "P", "Ga", "Ga", "Ga", "Ga", "Ga", "Ga", "Ga", "As", "As", "As", "As", "As", "As", "As", "Ga", "Ga", "Ga", "Ga", "Ga", "Ga", "Ga", "P", "P", "P", "P", "P", "P", "P", "Ga", "Ga", "Ga", "Ga", "Ga", "Ga", "Ga", "As", "As", "As", "As", "As", "As", "As", "Ga", "Ga", "Ga", "Ga", "Ga", "Ga", "Ga", "P", "P", "P", "P", "P", "P", "P", "Ga", "Ga", "Ga", "Ga", "Ga", "Ga", "Ir", "Sn", "Sn", "Ir", "Ir", "Sn", "Sn", "Sn", "Ir", "Ir", "Sn", "Sn", "Sn", "Ir", "Ir", "Ir", "Ir", "Sn", "Sn", "Sn", "Sn", "Ir", "Ir", "Ir", "Ir", "Sn", "Sn", "Sn", "Sn", "Ir", "Ir", "Ir", "Ir", "Sn", "Sn", "Sn", "Sn", "Ir", "Ir", "Ir", "Ir", "Sn", "Sn", "Sn", "Sn", "Ir", "Ir", "Ir", "Ir", "Sn", "Sn", "Sn", "Sn"], "cartesian_positions_angstrom": [[-2.227, 9.643, -15.827], [1.646, 3.777, -15.834], [-2.122, 2.794, -15.869], [-6.117, 8.619, -15.751], [-7.71, 6.412, -15.446], [0.284, 8.421, -15.387], [0.376, 1.417, -15.425], [-3.638, 7.351, -15.255], [-6.818, 3.973, -14.218], [1.134, 6.052, -14.156], [-6.781, 10.891, -14.089], [-2.873, 4.932, -13.824], [-1.858, 2.451, -13.3], [-2.025, 9.5, -13.228], [1.81, 3.68, -13.205], [-6.198, 8.496, -13.106], [-5.263, 5.489, -12.828], [-7.723, 6.293, -12.713], [0.35, 8.402, -12.625], [0.508, 1.464, -12.589], [-1.018, 6.205, -12.52], [2.862, 7.16, -12.479], [-8.848, 3.898, -12.45], [-3.705, 7.615, -12.313], [-3.391, 4.05, -11.447], [-4.003, 9.628, -10.752], [-3.843, 1.841, -10.554], [0.066, 2.458, -10.385], [-7.852, 6.786, -10.344], [-7.926, 9.307, -10.31], [-0.026, 5.049, -10.277], [-3.896, 6.143, -10.275], [-5.941, 1.954, -9.194], [-5.863, 9.745, -9.039], [-1.944, 1.945, -9.004], [-9.779, 6.063, -8.938], [-5.927, 6.063, -8.924], [1.955, 5.76, -8.867], [-1.888, 5.79, -8.841], [-5.949, 3.942, -7.762], [-9.792, 3.95, -7.774], [-1.91, 7.883, -7.688], [1.983, 7.825, -7.684], [-2.052, 3.843, -7.542], [-5.848, 7.926, -7.508], [1.941, 3.921, -7.424], [-7.873, 3.929, -6.337], [-7.829, 7.872, -6.216], [-4.036, 3.921, -6.289], [-3.85, 7.864, -6.27], [0.039, -0.009, -6.34], [-0.073, 3.921, -6.222], [0.026, 7.875, -6.3], [-7.861, 5.896, -4.842], [-7.861, 9.827, -4.842], [-3.93, 5.896, -4.842], [-3.93, 9.827, -4.842], [0.0, 1.965, -4.842], [0.0, 5.896, -4.842], [-3.93, 1.965, -4.842], [-9.826, 5.896, -3.402], [1.965, 5.896, -3.402], [-5.896, 5.896, -3.402], [-5.896, 9.827, -3.402], [-1.965, 1.965, -3.402], [-1.965, 5.896, -3.402], [-1.965, 9.827, -3.402], [-9.826, 3.931, -2.06], [1.965, 3.931, -2.06], [-5.896, 3.931, -2.06], [-5.896, 7.862, -2.06], [1.965, 7.862, -2.06], [-1.965, 3.931, -2.06], [-1.965, 7.862, -2.06], [-7.861, 3.931, -0.719], [-7.861, 7.862, -0.719], [-3.93, 3.931, -0.719], [-3.93, 7.862, -0.719], [0.0, 0.0, -0.719], [0.0, 3.931, -0.719], [0.0, 7.862, -0.719], [-7.861, 5.896, 0.719], [-7.861, 9.827, 0.719], [-3.93, 5.896, 0.719], [-3.93, 9.827, 0.719], [0.0, 1.965, 0.719], [0.0, 5.896, 0.719], [-3.93, 1.965, 0.719], [-9.826, 5.896, 2.159], [1.965, 5.896, 2.159], [-5.896, 5.896, 2.159], [-5.896, 9.827, 2.159], [-1.965, 1.965, 2.159], [-1.965, 5.896, 2.159], [-1.965, 9.827, 2.159], [-9.826, 3.931, 3.501], [1.965, 3.931, 3.501], [-5.896, 3.931, 3.501], [-5.896, 7.862, 3.501], [1.965, 7.862, 3.501], [-1.965, 3.931, 3.501], [-1.965, 7.862, 3.501], [-7.861, 3.931, 4.842], [-7.861, 7.862, 4.842], [-3.93, 3.931, 4.842], [-3.93, 7.862, 4.842], [0.0, 0.0, 4.842], [0.0, 3.931, 4.842], [0.0, 7.862, 4.842], [-7.855, 5.88, 6.233], [-7.909, 9.849, 6.296], [-3.916, 5.894, 6.28], [-4.006, 9.83, 6.317], [0.008, 1.954, 6.264], [0.052, 5.927, 6.321], [-3.921, 1.943, 6.269], [-5.914, 5.844, 7.661], [-9.789, 5.856, 7.671], [-1.982, 9.738, 7.667], [-1.942, 5.912, 7.707], [-1.949, 1.897, 7.718], [-6.01, 9.925, 7.804], [1.998, 6.094, 7.869], [1.931, 3.941, 8.902], [-5.979, 7.795, 8.992], [-2.012, 3.912, 8.974], [-5.986, 3.86, 9.01], [-1.899, 7.818, 9.119], [-9.976, 4.069, 9.257], [2.222, 8.052, 9.373], [-0.0, 3.294, 10.129], [-3.999, 3.315, 10.136], [-3.981, 8.194, 10.194], [-8.0, 3.219, 10.229], [-7.98, 7.836, 10.309], [0.114, 8.156, 10.619], [0.162, 0.823, 10.81], [0.997, 5.811, 12.246], [-6.793, 10.454, 12.261], [-4.266, 9.391, 12.252], [-4.201, 2.261, 12.314], [-2.688, 4.412, 12.574], [-6.658, 3.641, 12.606], [-9.724, 5.939, 12.592], [-8.356, 8.245, 12.605], [-0.207, 3.44, 12.551], [-1.71, 1.232, 12.753], [-5.848, 7.274, 12.933], [-1.944, 8.109, 12.924], [-4.902, 4.879, 13.953], [-1.068, 5.783, 14.003], [-8.948, 3.772, 13.986], [2.901, 6.75, 13.891], [-4.184, 2.465, 15.135], [-4.182, 9.264, 15.099], [-0.165, 3.436, 15.244], [-8.127, 8.421, 15.298], [-9.52, 6.13, 15.348], [-1.723, 1.217, 15.414], [-5.664, 7.044, 15.557], [-1.64, 8.052, 15.543], [-11.071, 3.925, 15.683], [0.818, 6.782, 15.681], [-7.131, 4.817, 15.705], [-3.202, 5.901, 15.806], [1.553, 4.485, 16.979], [-2.36, 3.539, 16.824], [-6.275, 9.461, 16.874], [-6.33, 2.515, 16.844], [-1.56, 1.253, 18.122], [-1.549, 8.101, 18.235], [-9.328, 6.12, 18.097], [-5.502, 7.233, 18.245], [0.91, 6.881, 18.384], [-3.104, 5.872, 18.472], [-10.894, 3.936, 18.351], [-6.893, 4.934, 18.396], [-8.407, 9.538, 18.545], [-0.655, 4.685, 18.493], [-4.504, 10.591, 18.489], [-4.506, 3.586, 18.436], [0.27, 2.426, 19.715], [0.273, 9.28, 19.859], [-7.637, 7.275, 19.936], [-3.683, 8.329, 19.861], [1.108, 6.982, 21.052], [-2.938, 6.12, 21.182], [-10.791, 4.074, 21.025], [-6.704, 5.009, 21.09]]}}, {"contact_face": "(10-10)", "contact_strains_percent": [4.6, -1.5], "area_angstrom2": 92.7, "formula": "As24Ga52Ir31P24Sn36", "electron_barrier_eV": 1.16, "hole_barrier_eV": 0.65, "interface_energy_J_per_m2": 0.7, "rough_electron_barriers_at_the_semiconductors_upper_and_lower_faces_from_the_field_in_its_middle_eV": [1.29, 1.02], "k_mesh": [4, 2, 1], "largest_force_eV_per_angstrom": 0.075, "relaxation_settled": true, "thickest_mixed_layer_angstrom": 0.0, "contact_atoms": 67, "contact_atoms_over_3.6_angstrom_from_the_semiconductors": 50, "structure_from_the_learned_potential": {"lattice_angstrom": [[0.0, 7.861, 0.0], [-11.791, 0.0, 0.0], [4.906, -0.017, 38.468]], "species": ["Sn", "Sn", "Sn", "Sn", "Ir", "Ir", "Ir", "Ir", "Ir", "Ir", "Ir", "Sn", "Sn", "Sn", "Sn", "Ga", "Ga", "Ga", "Ga", "As", "As", "As", "As", "As", "As", "Ga", "Ga", "Ga", "Ga", "Ga", "Ga", "P", "P", "P", "P", "P", "P", "Ga", "Ga", "Ga", "Ga", "Ga", "Ga", "As", "As", "As", "As", "As", "As", "Ga", "Ga", "Ga", "Ga", "Ga", "Ga", "P", "P", "P", "P", "P", "P", "Ga", "Ga", "Ga", "Ga", "Ga", "Ga", "As", "As", "As", "As", "As", "As", "Ga", "Ga", "Ga", "Ga", "Ga", "Ga", "P", "P", "P", "P", "P", "P", "Ga", "Ga", "Ga", "Ga", "Ga", "Ga", "As", "As", "As", "As", "As", "As", "Ga", "Ga", "Ga", "Ga", "Ga", "Ga", "P", "P", "P", "P", "P", "P", "Ga", "Ga", "Ga", "Ga", "Ga", "Ga", "Sn", "Sn", "Sn", "Sn", "Sn", "Sn", "Sn", "Sn", "Ir", "Ir", "Ir", "Ir", "Ir", "Ir", "Ir", "Ir", "Sn", "Sn", "Sn", "Sn", "Sn", "Sn", "Sn", "Sn", "Ir", "Ir", "Ir", "Ir", "Ir", "Ir", "Ir", "Ir", "Sn", "Sn", "Sn", "Sn", "Sn", "Sn", "Sn", "Sn", "Ir", "Ir", "Ir", "Ir", "Ir", "Ir", "Ir", "Ir", "Sn", "Sn", "Sn", "Sn"], "cartesian_positions_angstrom": [[-5.044, 1.905, -15.066], [-5.025, 5.948, -15.079], [-10.64, 1.846, -15.007], [-10.621, 5.997, -15.018], [-0.416, 3.928, -14.217], [-3.45, 3.918, -14.218], [-3.39, -0.003, -14.106], [-9.331, 3.916, -13.834], [-6.302, 3.931, -13.86], [-9.248, 7.858, -13.725], [-6.31, 7.846, -13.675], [-1.928, 5.887, -13.374], [-1.918, 1.963, -13.367], [-7.8, 5.822, -12.739], [-7.782, 2.023, -12.739], [-10.821, 7.86, -11.91], [-11.058, 3.929, -11.994], [-4.558, 3.926, -11.998], [-4.585, 7.855, -11.881], [-11.692, 5.907, -10.594], [-11.694, 1.948, -10.594], [-4.044, 5.87, -10.501], [-4.045, 1.982, -10.502], [-7.855, 5.174, -10.146], [-7.852, 2.678, -10.148], [-1.968, 5.903, -9.133], [-1.97, 1.953, -9.132], [-9.9, 5.82, -8.923], [-9.897, 2.035, -8.926], [-5.837, 5.81, -8.882], [-5.835, 2.052, -8.878], [-1.948, 3.928, -7.735], [-1.96, 7.858, -7.731], [-9.796, -0.002, -7.681], [-5.932, -0.002, -7.662], [-9.899, 3.927, -7.513], [-5.836, 3.931, -7.468], [-7.864, 7.862, -6.28], [-7.871, 3.931, -6.238], [-3.929, 7.862, -6.317], [-3.847, 3.932, -6.25], [0.001, 0.001, -6.318], [-0.07, 3.931, -6.25], [-7.861, 1.965, -4.842], [-7.861, 5.896, -4.842], [-3.93, 1.965, -4.842], [-3.93, 5.896, -4.842], [-11.791, 1.965, -4.842], [-11.791, 5.896, -4.842], [-9.826, 1.965, -3.402], [-9.826, 5.896, -3.402], [-5.896, 1.965, -3.402], [-5.896, 5.896, -3.402], [-1.965, 1.965, -3.402], [-1.965, 5.896, -3.402], [-9.826, 7.862, -2.06], [-9.826, 3.931, -2.06], [-5.896, 7.862, -2.06], [-5.896, 3.931, -2.06], [-1.965, 7.862, -2.06], [-1.965, 3.931, -2.06], [-7.861, 7.862, -0.719], [-7.861, 3.931, -0.719], [-3.93, 7.862, -0.719], [-3.93, 3.931, -0.719], [0.0, 0.0, -0.719], [0.0, 3.931, -0.719], [-7.861, 1.965, 0.719], [-7.861, 5.896, 0.719], [-3.93, 1.965, 0.719], [-3.93, 5.896, 0.719], [-11.791, 1.965, 0.719], [-11.791, 5.896, 0.719], [-9.826, 1.965, 2.159], [-9.826, 5.896, 2.159], [-5.896, 1.965, 2.159], [-5.896, 5.896, 2.159], [-1.965, 1.965, 2.159], [-1.965, 5.896, 2.159], [-9.826, 7.862, 3.501], [-9.826, 3.931, 3.501], [-5.896, 7.862, 3.501], [-5.896, 3.931, 3.501], [-1.965, 7.862, 3.501], [-1.965, 3.931, 3.501], [-7.861, 7.862, 4.842], [-7.861, 3.931, 4.842], [-3.93, 7.862, 4.842], [-3.93, 3.931, 4.842], [0.0, 0.0, 4.842], [0.0, 3.931, 4.842], [-7.85, 1.966, 6.314], [-7.816, 5.894, 6.277], [-3.939, 1.962, 6.317], [-3.973, 5.898, 6.279], [-11.801, 1.964, 6.253], [-11.798, 5.897, 6.25], [-1.992, 5.911, 7.662], [-9.805, 5.894, 7.642], [-1.934, 1.956, 7.728], [-9.866, 1.97, 7.705], [-5.893, 5.899, 7.792], [-5.893, 1.964, 7.794], [-1.932, 3.961, 9.006], [-1.93, 7.836, 9.055], [-9.872, 3.957, 9.01], [-9.873, 7.836, 8.993], [-5.889, 3.935, 9.193], [-5.9, 7.856, 9.202], [-0.012, 4.605, 10.309], [0.024, 7.189, 10.333], [-3.843, 7.841, 10.47], [-3.816, 3.952, 10.436], [-7.992, 7.839, 10.412], [-7.964, 3.95, 10.414], [-3.22, 1.975, 12.167], [-8.526, 1.977, 12.135], [-3.225, 5.885, 12.22], [-8.533, 5.883, 12.177], [-0.046, 3.944, 12.901], [0.143, 7.835, 12.945], [-6.062, 3.939, 13.554], [-5.614, 7.846, 13.646], [-10.295, 2.056, 14.101], [-1.409, 1.897, 14.096], [-10.287, 5.787, 14.169], [-1.419, 5.948, 14.165], [-4.367, 2.125, 14.543], [-4.362, 5.732, 14.598], [-7.348, 1.818, 14.484], [-7.355, 6.034, 14.517], [-2.848, 7.875, 15.427], [-9.098, 7.872, 15.416], [-2.59, 3.907, 15.486], [-8.788, 3.91, 15.507], [-5.933, 5.834, 16.788], [0.04, 5.847, 16.52], [-5.904, 1.972, 16.756], [0.047, 1.968, 16.478], [-4.314, 3.909, 17.612], [-10.27, 3.896, 17.746], [-4.366, 7.824, 17.671], [-10.353, 7.842, 17.749], [-1.362, 3.887, 17.841], [-7.391, 3.885, 17.896], [-1.418, 7.848, 17.691], [-7.438, 7.85, 17.607], [-2.903, 5.879, 18.819], [-8.84, 5.921, 18.932], [-2.934, 1.928, 18.833], [-8.853, 1.887, 18.958], [-5.677, 3.907, 19.997], [0.158, 3.908, 20.075], [-5.946, 7.848, 19.901], [-0.073, 7.851, 20.006], [-4.36, 1.84, 21.137], [-10.319, 1.833, 21.231], [-4.356, 5.982, 21.112], [-10.315, 5.992, 21.201], [-1.481, 2.009, 21.102], [-7.252, 1.981, 21.214], [-1.475, 5.811, 21.098], [-7.247, 5.839, 21.206], [-3.015, 3.918, 22.301], [-8.861, 3.917, 22.026], [-2.802, 7.838, 22.386], [-8.651, 7.838, 22.242]]}, "structure_relaxed_in_r2scan": {"lattice_angstrom": [[0.0, 7.861, 0.0], [-11.791, 0.0, 0.0], [4.904, -0.025, 38.425]], "species": ["Sn", "Sn", "Sn", "Sn", "Ir", "Ir", "Ir", "Ir", "Ir", "Ir", "Ir", "Sn", "Sn", "Sn", "Sn", "Ga", "Ga", "Ga", "Ga", "As", "As", "As", "As", "As", "As", "Ga", "Ga", "Ga", "Ga", "Ga", "Ga", "P", "P", "P", "P", "P", "P", "Ga", "Ga", "Ga", "Ga", "Ga", "Ga", "As", "As", "As", "As", "As", "As", "Ga", "Ga", "Ga", "Ga", "Ga", "Ga", "P", "P", "P", "P", "P", "P", "Ga", "Ga", "Ga", "Ga", "Ga", "Ga", "As", "As", "As", "As", "As", "As", "Ga", "Ga", "Ga", "Ga", "Ga", "Ga", "P", "P", "P", "P", "P", "P", "Ga", "Ga", "Ga", "Ga", "Ga", "Ga", "As", "As", "As", "As", "As", "As", "Ga", "Ga", "Ga", "Ga", "Ga", "Ga", "P", "P", "P", "P", "P", "P", "Ga", "Ga", "Ga", "Ga", "Ga", "Ga", "Sn", "Sn", "Sn", "Sn", "Sn", "Sn", "Sn", "Sn", "Ir", "Ir", "Ir", "Ir", "Ir", "Ir", "Ir", "Ir", "Sn", "Sn", "Sn", "Sn", "Sn", "Sn", "Sn", "Sn", "Ir", "Ir", "Ir", "Ir", "Ir", "Ir", "Ir", "Ir", "Sn", "Sn", "Sn", "Sn", "Sn", "Sn", "Sn", "Sn", "Ir", "Ir", "Ir", "Ir", "Ir", "Ir", "Ir", "Ir", "Sn", "Sn", "Sn", "Sn"], "cartesian_positions_angstrom": [[-5.108, 1.868, -15.056], [-4.985, 5.983, -15.085], [-10.595, 1.853, -15.004], [-10.555, 5.989, -15.006], [-0.419, 3.944, -14.278], [-3.454, 3.862, -14.192], [-3.366, 0.042, -14.151], [-9.351, 3.903, -13.808], [-6.264, 3.968, -13.906], [-9.209, 7.871, -13.698], [-6.369, 7.813, -13.638], [-1.97, 5.864, -13.391], [-1.858, 1.972, -13.336], [-7.812, 5.783, -12.74], [-7.73, 2.062, -12.765], [-10.806, 7.868, -11.902], [-11.112, 3.94, -12.025], [-4.588, 3.942, -12.0], [-4.564, 7.861, -11.93], [-11.694, 5.909, -10.584], [-11.7, 1.963, -10.584], [-4.045, 5.882, -10.508], [-4.054, 1.987, -10.512], [-7.855, 5.165, -10.143], [-7.848, 2.686, -10.155], [-1.968, 5.904, -9.136], [-1.975, 1.957, -9.138], [-9.889, 5.827, -8.914], [-9.883, 2.031, -8.919], [-5.844, 5.818, -8.877], [-5.844, 2.045, -8.873], [-1.955, 3.93, -7.738], [-1.965, 7.862, -7.734], [-9.796, -0.001, -7.664], [-5.929, -0.0, -7.649], [-9.906, 3.928, -7.51], [-5.835, 3.932, -7.472], [-7.862, 7.861, -6.279], [-7.873, 3.931, -6.25], [-3.921, 7.861, -6.322], [-3.844, 3.931, -6.26], [-0.01, 0.0, -6.325], [-0.082, 3.93, -6.258], [-7.861, 1.965, -4.842], [-7.861, 5.896, -4.842], [-3.93, 1.965, -4.842], [-3.93, 5.896, -4.842], [-11.791, 1.965, -4.842], [-11.791, 5.896, -4.842], [-9.826, 1.965, -3.402], [-9.826, 5.896, -3.402], [-5.896, 1.965, -3.402], [-5.896, 5.896, -3.402], [-1.965, 1.965, -3.402], [-1.965, 5.896, -3.402], [-9.826, 7.862, -2.06], [-9.826, 3.931, -2.06], [-5.896, 7.862, -2.06], [-5.896, 3.931, -2.06], [-1.965, 7.862, -2.06], [-1.965, 3.931, -2.06], [-7.861, 7.862, -0.719], [-7.861, 3.931, -0.719], [-3.93, 7.862, -0.719], [-3.93, 3.931, -0.719], [0.0, 0.0, -0.719], [0.0, 3.931, -0.719], [-7.861, 1.965, 0.719], [-7.861, 5.896, 0.719], [-3.93, 1.965, 0.719], [-3.93, 5.896, 0.719], [-11.791, 1.965, 0.719], [-11.791, 5.896, 0.719], [-9.826, 1.965, 2.159], [-9.826, 5.896, 2.159], [-5.896, 1.965, 2.159], [-5.896, 5.896, 2.159], [-1.965, 1.965, 2.159], [-1.965, 5.896, 2.159], [-9.826, 7.862, 3.501], [-9.826, 3.931, 3.501], [-5.896, 7.862, 3.501], [-5.896, 3.931, 3.501], [-1.965, 7.862, 3.501], [-1.965, 3.931, 3.501], [-7.861, 7.862, 4.842], [-7.861, 3.931, 4.842], [-3.93, 7.862, 4.842], [-3.93, 3.931, 4.842], [0.0, 0.0, 4.842], [0.0, 3.931, 4.842], [-7.859, 1.967, 6.305], [-7.826, 5.891, 6.277], [-3.927, 1.962, 6.304], [-3.962, 5.901, 6.274], [-11.79, 1.965, 6.258], [-11.788, 5.896, 6.258], [-1.987, 5.907, 7.666], [-9.8, 5.879, 7.67], [-1.935, 1.958, 7.725], [-9.853, 1.97, 7.722], [-5.891, 5.893, 7.776], [-5.89, 1.964, 7.765], [-1.926, 3.956, 9.001], [-1.907, 7.841, 9.049], [-9.876, 3.942, 9.052], [-9.862, 7.835, 8.999], [-5.883, 3.928, 9.18], [-5.892, 7.86, 9.179], [-0.036, 4.607, 10.356], [0.04, 7.176, 10.357], [-3.83, 7.836, 10.426], [-3.811, 3.955, 10.415], [-7.969, 7.838, 10.396], [-7.939, 3.937, 10.415], [-3.172, 1.966, 12.232], [-8.553, 1.952, 12.246], [-3.182, 5.9, 12.292], [-8.58, 5.88, 12.265], [-0.128, 3.95, 12.967], [0.174, 7.825, 12.968], [-6.104, 3.939, 13.592], [-5.633, 7.849, 13.661], [-10.345, 2.081, 14.14], [-1.396, 1.835, 14.137], [-10.324, 5.747, 14.214], [-1.417, 6.023, 14.221], [-4.366, 2.168, 14.548], [-4.367, 5.696, 14.616], [-7.374, 1.779, 14.575], [-7.381, 6.075, 14.579], [-2.935, 7.884, 15.464], [-9.22, 7.864, 15.45], [-2.516, 3.909, 15.472], [-8.801, 3.904, 15.484], [-5.924, 5.853, 16.802], [0.038, 5.852, 16.571], [-5.838, 1.942, 16.774], [0.064, 1.949, 16.54], [-4.316, 3.926, 17.586], [-10.264, 3.906, 17.726], [-4.345, 7.802, 17.769], [-10.332, 7.827, 17.848], [-1.366, 3.874, 17.87], [-7.416, 3.86, 17.808], [-1.424, 7.848, 17.676], [-7.445, 7.87, 17.558], [-2.888, 5.855, 18.839], [-8.742, 5.905, 18.923], [-2.952, 1.94, 18.836], [-8.817, 1.896, 18.978], [-5.668, 3.905, 19.936], [0.244, 3.897, 20.053], [-6.066, 7.85, 19.901], [-0.183, 7.857, 20.018], [-4.38, 1.795, 21.095], [-10.316, 1.782, 21.22], [-4.377, 6.028, 21.065], [-10.301, 6.053, 21.119], [-1.486, 2.095, 21.069], [-7.24, 2.037, 21.232], [-1.464, 5.725, 21.084], [-7.226, 5.791, 21.229], [-3.095, 3.918, 22.257], [-8.945, 3.928, 21.976], [-2.752, 7.831, 22.289], [-8.595, 7.835, 22.181]]}}, {"contact_face": "(10-10)", "contact_strains_percent": [4.5, -1.4], "area_angstrom2": 92.7, "formula": "As24Ga53Ir30P25Sn32", "electron_barrier_eV": 1.24, "hole_barrier_eV": 0.57, "interface_energy_J_per_m2": 0.94, "rough_electron_barriers_at_the_semiconductors_upper_and_lower_faces_from_the_field_in_its_middle_eV": [1.37, 1.1], "k_mesh": [6, 2, 1], "largest_force_eV_per_angstrom": 0.088, "relaxation_settled": true, "thickest_mixed_layer_angstrom": 0.0, "contact_atoms": 62, "contact_atoms_over_3.6_angstrom_from_the_semiconductors": 37, "structure_from_the_learned_potential": {"lattice_angstrom": [[3.93, 3.931, 0.0], [-11.791, 11.792, 0.0], [-0.262, -1.173, 37.108]], "species": ["Sn", "Sn", "Sn", "Sn", "Ir", "Ir", "Ir", "Ir", "Ir", "Ir", "Ir", "Sn", "Sn", "Sn", "Sn", "Ga", "Ga", "Ga", "Ga", "Ga", "As", "As", "As", "As", "As", "As", "Ga", "Ga", "Ga", "Ga", "Ga", "Ga", "P", "P", "P", "P", "P", "P", "Ga", "Ga", "Ga", "Ga", "Ga", "Ga", "As", "As", "As", "As", "As", "As", "Ga", "Ga", "Ga", "Ga", "Ga", "Ga", "P", "P", "P", "P", "P", "P", "Ga", "Ga", "Ga", "Ga", "Ga", "Ga", "As", "As", "As", "As", "As", "As", "Ga", "Ga", "Ga", "Ga", "Ga", "Ga", "P", "P", "P", "P", "P", "P", "Ga", "Ga", "Ga", "Ga", "Ga", "Ga", "As", "As", "As", "As", "As", "As", "Ga", "Ga", "Ga", "Ga", "Ga", "Ga", "P", "P", "P", "P", "P", "P", "Ga", "Ga", "Ga", "Ga", "Ga", "Ga", "P", "Sn", "Sn", "Sn", "Sn", "Ir", "Ir", "Ir", "Ir", "Ir", "Ir", "Ir", "Sn", "Sn", "Sn", "Sn", "Sn", "Sn", "Sn", "Sn", "Ir", "Ir", "Ir", "Ir", "Ir", "Ir", "Ir", "Ir", "Sn", "Sn", "Sn", "Sn", "Sn", "Sn", "Sn", "Sn", "Ir", "Ir", "Ir", "Ir", "Ir", "Ir", "Ir", "Ir", "Sn", "Sn", "Sn", "Sn"], "cartesian_positions_angstrom": [[3.205, 4.375, -15.136], [0.001, 7.383, -15.112], [-5.854, 13.404, -15.044], [-2.786, 10.206, -15.042], [-7.277, 8.762, -14.136], [0.684, 4.874, -14.245], [-1.402, 2.968, -14.229], [-5.408, 10.969, -13.97], [-10.154, 11.843, -13.854], [-8.243, 13.846, -13.776], [-2.237, 7.84, -13.73], [-4.841, 8.454, -13.45], [1.005, 2.53, -13.106], [-1.73, 5.306, -13.086], [-7.77, 11.25, -12.831], [1.724, 5.766, -12.21], [-0.441, 8.176, -11.959], [-4.168, 11.746, -11.949], [-7.49, 15.299, -11.801], [-3.241, 7.9, -11.428], [-0.001, 1.788, -10.631], [-0.117, 5.994, -10.568], [-7.93, 9.794, -10.505], [-7.824, 13.334, -10.489], [-3.883, 9.919, -10.314], [-3.943, 5.946, -10.257], [1.908, 5.899, -9.064], [-5.961, 9.835, -9.01], [-9.773, 13.691, -9.065], [-5.939, 13.745, -8.994], [-1.955, 5.874, -8.879], [-5.901, 6.001, -8.821], [1.957, 3.906, -7.73], [-1.92, 3.882, -7.627], [-9.854, 11.778, -7.645], [-5.908, 11.787, -7.632], [-1.945, 7.879, -7.591], [-5.906, 7.947, -7.55], [-7.899, 7.866, -6.261], [-7.878, 11.791, -6.29], [-3.902, 3.93, -6.267], [-3.919, 7.874, -6.251], [-0.02, -0.002, -6.306], [0.045, 3.919, -6.288], [-7.861, 9.827, -4.842], [-7.861, 13.758, -4.842], [-3.93, 5.896, -4.842], [-3.93, 9.827, -4.842], [0.0, 1.965, -4.842], [0.0, 5.896, -4.842], [-5.896, 13.758, -3.402], [-9.826, 13.758, -3.402], [-1.965, 9.827, -3.402], [-5.896, 9.827, -3.402], [1.965, 5.896, -3.402], [-1.965, 5.896, -3.402], [-5.896, 11.792, -2.06], [-9.826, 11.792, -2.06], [-1.965, 7.862, -2.06], [-5.896, 7.862, -2.06], [1.965, 3.931, -2.06], [-1.965, 3.931, -2.06], [-7.861, 7.862, -0.719], [-7.861, 11.792, -0.719], [-3.93, 3.931, -0.719], [-3.93, 7.862, -0.719], [0.0, 0.0, -0.719], [0.0, 3.931, -0.719], [-7.861, 9.827, 0.719], [-7.861, 13.758, 0.719], [-3.93, 5.896, 0.719], [-3.93, 9.827, 0.719], [0.0, 1.965, 0.719], [0.0, 5.896, 0.719], [-5.896, 13.758, 2.159], [-9.826, 13.758, 2.159], [-1.965, 9.827, 2.159], [-5.896, 9.827, 2.159], [1.965, 5.896, 2.159], [-1.965, 5.896, 2.159], [-5.896, 11.792, 3.501], [-9.826, 11.792, 3.501], [-1.965, 7.862, 3.501], [-5.896, 7.862, 3.501], [1.965, 3.931, 3.501], [-1.965, 3.931, 3.501], [-7.861, 7.862, 4.842], [-7.861, 11.792, 4.842], [-3.93, 3.931, 4.842], [-3.93, 7.862, 4.842], [0.0, 0.0, 4.842], [0.0, 3.931, 4.842], [-7.821, 9.808, 6.254], [-7.9, 13.778, 6.264], [-3.966, 5.906, 6.324], [-3.913, 9.814, 6.244], [0.011, 1.97, 6.325], [0.017, 5.895, 6.263], [-5.898, 13.71, 7.61], [-5.833, 9.791, 7.695], [-1.929, 5.99, 7.698], [1.947, 5.863, 7.749], [-2.051, 9.833, 7.796], [1.978, 2.002, 7.805], [-2.113, 3.983, 8.95], [-9.604, 11.705, 8.964], [-5.919, 11.766, 8.983], [-5.998, 7.891, 9.122], [-2.13, 7.84, 9.164], [1.988, 3.991, 9.219], [-11.583, 11.685, 10.124], [-3.988, 4.788, 10.148], [-7.987, 8.514, 10.292], [-7.762, 11.103, 10.387], [-4.201, 7.289, 10.576], [-1.291, 3.629, 11.066], [0.403, 1.931, 11.294], [1.351, 4.798, 11.914], [-7.442, 13.637, 11.961], [-1.624, 7.642, 12.206], [-4.611, 10.525, 12.157], [-8.782, 9.154, 12.731], [-3.072, 3.377, 12.839], [-0.178, 0.389, 12.925], [1.861, 2.313, 12.988], [-7.12, 11.182, 12.806], [-1.017, 5.178, 12.987], [-4.011, 8.169, 12.925], [-6.406, 8.688, 14.021], [-9.52, 11.581, 13.978], [-3.542, 5.773, 13.987], [-0.652, 2.777, 14.206], [-3.148, 9.199, 15.273], [-5.966, 12.158, 15.092], [2.799, 3.361, 15.347], [-0.083, 6.236, 15.3], [-7.487, 7.738, 16.285], [-10.434, 10.632, 16.297], [-1.614, 1.837, 16.487], [-4.594, 4.796, 16.253], [-5.571, 9.753, 16.401], [-8.444, 12.621, 16.222], [0.355, 3.801, 16.482], [-2.585, 6.743, 16.328], [-5.061, 7.224, 17.401], [-8.02, 10.21, 17.418], [0.929, 1.294, 17.366], [-2.183, 4.308, 17.407], [-4.497, 10.738, 18.683], [-7.494, 13.566, 18.588], [1.37, 4.792, 18.778], [-1.613, 7.757, 18.631], [-8.989, 9.246, 19.753], [-0.056, 0.306, 19.674], [-3.137, 3.374, 19.801], [-5.958, 6.233, 19.823], [-6.987, 11.18, 19.74], [1.872, 2.292, 19.692], [-1.117, 5.274, 19.639], [-4.072, 8.263, 19.682], [-6.516, 8.738, 20.745], [-9.401, 11.703, 20.899], [-0.625, 2.787, 20.585], [-3.477, 5.844, 20.91]]}, "structure_relaxed_in_r2scan": {"lattice_angstrom": [[3.93, 3.931, 0.0], [-11.791, 11.792, 0.0], [-0.257, -1.146, 37.12]], "species": ["Sn", "Sn", "Sn", "Sn", "Ir", "Ir", "Ir", "Ir", "Ir", "Ir", "Ir", "Sn", "Sn", "Sn", "Sn", "Ga", "Ga", "Ga", "Ga", "Ga", "As", "As", "As", "As", "As", "As", "Ga", "Ga", "Ga", "Ga", "Ga", "Ga", "P", "P", "P", "P", "P", "P", "Ga", "Ga", "Ga", "Ga", "Ga", "Ga", "As", "As", "As", "As", "As", "As", "Ga", "Ga", "Ga", "Ga", "Ga", "Ga", "P", "P", "P", "P", "P", "P", "Ga", "Ga", "Ga", "Ga", "Ga", "Ga", "As", "As", "As", "As", "As", "As", "Ga", "Ga", "Ga", "Ga", "Ga", "Ga", "P", "P", "P", "P", "P", "P", "Ga", "Ga", "Ga", "Ga", "Ga", "Ga", "As", "As", "As", "As", "As", "As", "Ga", "Ga", "Ga", "Ga", "Ga", "Ga", "P", "P", "P", "P", "P", "P", "Ga", "Ga", "Ga", "Ga", "Ga", "Ga", "P", "Sn", "Sn", "Sn", "Sn", "Ir", "Ir", "Ir", "Ir", "Ir", "Ir", "Ir", "Sn", "Sn", "Sn", "Sn", "Sn", "Sn", "Sn", "Sn", "Ir", "Ir", "Ir", "Ir", "Ir", "Ir", "Ir", "Ir", "Sn", "Sn", "Sn", "Sn", "Sn", "Sn", "Sn", "Sn", "Ir", "Ir", "Ir", "Ir", "Ir", "Ir", "Ir", "Ir", "Sn", "Sn", "Sn", "Sn"], "cartesian_positions_angstrom": [[3.199, 4.341, -15.155], [0.015, 7.36, -15.132], [-5.834, 13.402, -15.052], [-2.801, 10.183, -15.048], [-7.281, 8.76, -14.123], [0.684, 4.868, -14.244], [-1.383, 2.904, -14.264], [-5.364, 10.947, -13.971], [-10.172, 11.85, -13.841], [-8.243, 13.791, -13.846], [-2.227, 7.812, -13.772], [-4.858, 8.42, -13.387], [1.018, 2.546, -13.078], [-1.818, 5.235, -13.117], [-7.752, 11.219, -12.855], [1.744, 5.727, -12.208], [-0.441, 8.182, -11.94], [-4.162, 11.747, -11.939], [-7.496, 15.254, -11.814], [-3.14, 7.896, -11.429], [-0.016, 1.763, -10.62], [-0.092, 6.034, -10.551], [-7.938, 9.805, -10.508], [-7.835, 13.323, -10.455], [-3.895, 9.91, -10.336], [-3.949, 5.968, -10.256], [1.911, 5.92, -9.032], [-5.964, 9.837, -9.012], [-9.786, 13.696, -9.042], [-5.944, 13.758, -8.983], [-1.963, 5.876, -8.888], [-5.911, 6.013, -8.827], [1.953, 3.913, -7.713], [-1.925, 3.902, -7.608], [-9.852, 11.782, -7.63], [-5.904, 11.791, -7.634], [-1.952, 7.885, -7.602], [-5.912, 7.953, -7.546], [-7.899, 7.866, -6.262], [-7.873, 11.793, -6.291], [-3.914, 3.931, -6.272], [-3.92, 7.872, -6.258], [-0.023, -0.003, -6.304], [0.04, 3.922, -6.285], [-7.861, 9.827, -4.842], [-7.861, 13.758, -4.842], [-3.93, 5.896, -4.842], [-3.93, 9.827, -4.842], [0.0, 1.965, -4.842], [0.0, 5.896, -4.842], [-5.896, 13.758, -3.402], [-9.826, 13.758, -3.402], [-1.965, 9.827, -3.402], [-5.896, 9.827, -3.402], [1.965, 5.896, -3.402], [-1.965, 5.896, -3.402], [-5.896, 11.792, -2.06], [-9.826, 11.792, -2.06], [-1.965, 7.862, -2.06], [-5.896, 7.862, -2.06], [1.965, 3.931, -2.06], [-1.965, 3.931, -2.06], [-7.861, 7.862, -0.719], [-7.861, 11.792, -0.719], [-3.93, 3.931, -0.719], [-3.93, 7.862, -0.719], [0.0, 0.0, -0.719], [0.0, 3.931, -0.719], [-7.861, 9.827, 0.719], [-7.861, 13.758, 0.719], [-3.93, 5.896, 0.719], [-3.93, 9.827, 0.719], [0.0, 1.965, 0.719], [0.0, 5.896, 0.719], [-5.896, 13.758, 2.159], [-9.826, 13.758, 2.159], [-1.965, 9.827, 2.159], [-5.896, 9.827, 2.159], [1.965, 5.896, 2.159], [-1.965, 5.896, 2.159], [-5.896, 11.792, 3.501], [-9.826, 11.792, 3.501], [-1.965, 7.862, 3.501], [-5.896, 7.862, 3.501], [1.965, 3.931, 3.501], [-1.965, 3.931, 3.501], [-7.861, 7.862, 4.842], [-7.861, 11.792, 4.842], [-3.93, 3.931, 4.842], [-3.93, 7.862, 4.842], [0.0, 0.0, 4.842], [0.0, 3.931, 4.842], [-7.828, 9.811, 6.26], [-7.906, 13.776, 6.265], [-3.972, 5.905, 6.317], [-3.926, 9.822, 6.242], [0.007, 1.967, 6.321], [0.016, 5.894, 6.265], [-5.909, 13.71, 7.617], [-5.842, 9.799, 7.703], [-1.938, 5.995, 7.692], [1.948, 5.858, 7.748], [-2.059, 9.85, 7.787], [1.97, 2.001, 7.803], [-2.124, 3.985, 8.939], [-9.614, 11.705, 8.979], [-5.932, 11.773, 8.989], [-5.994, 7.905, 9.125], [-2.148, 7.854, 9.136], [1.972, 3.98, 9.223], [-11.599, 11.73, 10.119], [-4.019, 4.782, 10.134], [-7.99, 8.527, 10.271], [-7.775, 11.102, 10.396], [-4.166, 7.291, 10.559], [-1.295, 3.658, 11.057], [0.414, 1.978, 11.267], [1.347, 4.788, 11.933], [-7.424, 13.577, 11.99], [-1.615, 7.676, 12.219], [-4.577, 10.53, 12.13], [-8.772, 9.177, 12.739], [-3.049, 3.354, 12.839], [-0.145, 0.357, 12.846], [1.872, 2.288, 12.99], [-7.087, 11.115, 12.837], [-1.033, 5.197, 12.978], [-4.029, 8.162, 12.94], [-6.399, 8.682, 14.042], [-9.51, 11.584, 13.983], [-3.553, 5.764, 13.984], [-0.65, 2.754, 14.158], [-3.129, 9.198, 15.245], [-5.959, 12.165, 15.09], [2.824, 3.374, 15.287], [-0.064, 6.244, 15.272], [-7.482, 7.716, 16.288], [-10.432, 10.653, 16.311], [-1.592, 1.823, 16.447], [-4.597, 4.802, 16.254], [-5.54, 9.746, 16.408], [-8.442, 12.644, 16.227], [0.349, 3.8, 16.42], [-2.554, 6.737, 16.3], [-5.04, 7.219, 17.402], [-7.997, 10.217, 17.409], [0.93, 1.308, 17.364], [-2.164, 4.305, 17.387], [-4.481, 10.723, 18.7], [-7.492, 13.557, 18.598], [1.377, 4.782, 18.735], [-1.614, 7.754, 18.625], [-8.974, 9.233, 19.743], [-0.044, 0.295, 19.674], [-3.131, 3.37, 19.775], [-5.955, 6.232, 19.835], [-6.972, 11.171, 19.75], [1.869, 2.283, 19.691], [-1.111, 5.273, 19.636], [-4.064, 8.246, 19.69], [-6.509, 8.73, 20.765], [-9.4, 11.686, 20.87], [-0.621, 2.791, 20.606], [-3.459, 5.837, 20.899]]}}, {"contact_face": "(10-11)", "contact_strains_percent": [3.9, -6.0], "area_angstrom2": 77.2, "formula": "As20Ga44Ir27P25Sn31", "electron_barrier_eV": 1.29, "hole_barrier_eV": 0.51, "interface_energy_J_per_m2": 0.51, "rough_electron_barriers_at_the_semiconductors_upper_and_lower_faces_from_the_field_in_its_middle_eV": [1.24, 1.35], "k_mesh": [4, 4, 1], "largest_force_eV_per_angstrom": 0.071, "relaxation_settled": true, "thickest_mixed_layer_angstrom": 0.5, "contact_atoms": 58, "contact_atoms_over_3.6_angstrom_from_the_semiconductors": 40, "structure_from_the_learned_potential": {"lattice_angstrom": [[-7.861, 3.931, 0.0], [-3.93, -7.861, 0.0], [-2.921, -2.587, 39.973]], "species": ["Ir", "Ir", "Ir", "Sn", "Sn", "Sn", "Ir", "Ir", "Ir", "Sn", "Sn", "Sn", "Ir", "Ir", "Sn", "Sn", "Sn", "Ir", "P", "P", "P", "P", "P", "Ga", "Ga", "Ga", "Ga", "Ga", "As", "As", "As", "As", "As", "Ga", "Ga", "Ga", "Ga", "Ga", "P", "P", "P", "P", "P", "Ga", "Ga", "Ga", "Ga", "Ga", "As", "As", "As", "As", "As", "Ga", "Ga", "Ga", "Ga", "Ga", "P", "P", "P", "P", "P", "Ga", "Ga", "Ga", "Ga", "Ga", "As", "As", "As", "As", "As", "Ga", "Ga", "Ga", "Ga", "Ga", "P", "P", "P", "P", "P", "Ga", "Ga", "Ga", "Ga", "Ga", "As", "As", "As", "As", "As", "Ga", "Ga", "Ga", "Ga", "Ga", "P", "P", "P", "P", "P", "Sn", "Ga", "Ga", "Ga", "Ga", "Ir", "Sn", "Sn", "Sn", "Ir", "Ir", "Sn", "Sn", "Sn", "Ir", "Ir", "Ir", "Sn", "Sn", "Sn", "Ir", "Ir", "Ir", "Sn", "Sn", "Sn", "Ir", "Ir", "Ir", "Sn", "Sn", "Sn", "Ir", "Ir", "Ir", "Sn", "Sn", "Sn", "Ir", "Ir", "Ir", "Sn", "Sn", "Sn"], "cartesian_positions_angstrom": [[-7.941, -3.722, -18.476], [-7.913, 2.833, -18.426], [-4.009, -2.403, -18.421], [-2.578, -0.11, -18.028], [-6.488, -1.45, -17.95], [-10.441, -2.726, -17.993], [-3.282, -4.437, -16.675], [-7.303, -5.819, -16.615], [-7.174, 0.707, -16.587], [-7.999, -3.433, -15.851], [-8.028, 3.04, -15.786], [-3.987, -2.08, -15.746], [-10.441, -2.738, -15.175], [-2.506, 0.013, -15.156], [-8.992, -0.44, -15.055], [-5.098, -5.487, -15.022], [-5.271, 1.33, -14.826], [-6.399, -1.632, -14.788], [-9.892, -4.138, -13.432], [-5.909, -3.51, -13.433], [-2.022, -0.824, -13.095], [-5.913, -0.249, -12.982], [-1.906, -3.111, -12.915], [-7.892, -3.918, -12.078], [-7.845, 3.764, -11.949], [-4.01, -3.745, -11.914], [-3.916, -0.213, -11.717], [-7.838, 0.161, -11.651], [-3.951, -5.895, -10.652], [-7.826, -5.901, -10.552], [-7.909, -1.992, -10.487], [-7.794, 2.057, -10.213], [-3.961, -2.043, -10.189], [-5.869, -5.889, -9.092], [-9.88, -1.972, -9.074], [-5.777, 1.983, -8.944], [-5.998, -1.981, -8.928], [-1.943, -1.974, -8.86], [-5.917, -3.972, -7.639], [-9.807, -3.899, -7.639], [-1.959, 0.049, -7.631], [-9.83, -0.052, -7.62], [-5.894, 0.004, -7.613], [-7.861, -3.928, -6.278], [-7.863, -0.002, -6.275], [-3.943, -3.935, -6.287], [-3.923, 0.003, -6.278], [0.011, 0.005, -6.289], [-7.861, -1.965, -4.842], [-7.861, 1.965, -4.842], [-3.93, -1.965, -4.842], [-3.93, 1.965, -4.842], [-3.93, -5.896, -4.842], [-9.826, -1.965, -3.402], [-1.965, -1.965, -3.402], [-5.896, -1.965, -3.402], [-5.896, 1.965, -3.402], [-5.896, -5.896, -3.402], [-9.826, -3.931, -2.06], [-1.965, -3.931, -2.06], [-5.896, -3.931, -2.06], [-5.896, 0.0, -2.06], [-1.965, 0.0, -2.06], [-7.861, -3.931, -0.719], [-7.861, 0.0, -0.719], [-3.93, -3.931, -0.719], [-3.93, 0.0, -0.719], [0.0, 0.0, -0.719], [-7.861, -1.965, 0.719], [-7.861, 1.965, 0.719], [-3.93, -1.965, 0.719], [-3.93, 1.965, 0.719], [-3.93, -5.896, 0.719], [-9.826, -1.965, 2.159], [-1.965, -1.965, 2.159], [-5.896, -1.965, 2.159], [-5.896, 1.965, 2.159], [-5.896, -5.896, 2.159], [-9.826, -3.931, 3.501], [-1.965, -3.931, 3.501], [-5.896, -3.931, 3.501], [-5.896, 0.0, 3.501], [-1.965, 0.0, 3.501], [-7.861, -3.931, 4.842], [-7.861, 0.0, 4.842], [-3.93, -3.931, 4.842], [-3.93, 0.0, 4.842], [0.0, 0.0, 4.842], [-7.873, -1.96, 6.264], [-7.819, 1.968, 6.313], [-3.888, -1.947, 6.258], [-3.914, 1.955, 6.316], [-4.019, -5.914, 6.255], [-9.91, -2.013, 7.609], [-5.865, -1.949, 7.65], [-1.931, -1.875, 7.734], [-5.852, 1.956, 7.793], [-5.909, -5.924, 7.821], [-2.094, -3.945, 8.884], [-5.909, -3.864, 9.036], [-5.772, -0.065, 9.11], [-9.801, -3.888, 9.073], [-1.964, -0.002, 9.261], [-7.955, -0.687, 10.305], [-3.942, -3.505, 10.316], [-7.835, -3.396, 10.388], [-7.759, 3.728, 10.502], [-3.935, -0.393, 10.751], [-3.519, -2.285, 12.42], [-4.809, 1.651, 12.45], [-8.803, 0.654, 12.629], [-4.842, -4.69, 12.696], [-7.312, 2.9, 12.704], [-7.48, -3.819, 12.77], [-9.846, -2.801, 13.118], [-6.002, -1.648, 13.174], [-1.918, -0.279, 13.219], [-6.633, 0.696, 14.202], [-2.687, -4.473, 14.229], [-6.664, -5.871, 14.232], [-3.448, -2.302, 15.465], [-7.342, 2.878, 15.536], [-7.368, -3.681, 15.579], [-9.868, -2.704, 15.829], [-5.937, -1.403, 15.861], [-1.984, -0.085, 15.9], [-4.48, -5.736, 15.995], [-8.408, -0.509, 16.014], [-4.487, 0.8, 15.999], [-1.293, -2.271, 17.221], [-9.137, -4.884, 17.247], [-5.195, -3.566, 17.231], [-9.84, -2.765, 18.632], [-5.915, -1.464, 18.653], [-1.975, -0.151, 18.661], [-8.408, -0.524, 18.825], [-4.484, 0.782, 18.826], [-4.469, -5.769, 18.808], [-3.037, -3.532, 18.808], [-6.985, 1.721, 18.787], [-6.957, -4.844, 18.814], [-11.584, -4.064, 20.27], [-7.662, -2.765, 20.253], [-3.72, -1.451, 20.263], [-8.372, -0.656, 21.597], [-4.458, 0.645, 21.641], [-4.416, -5.867, 21.594]]}, "structure_relaxed_in_r2scan": {"lattice_angstrom": [[-7.861, 3.931, 0.0], [-3.93, -7.861, 0.0], [-2.944, -2.488, 40.019]], "species": ["Ir", "Ir", "Ir", "Sn", "Sn", "Sn", "Ir", "Ir", "Ir", "Sn", "Sn", "Sn", "Ir", "Ir", "Sn", "Sn", "Sn", "Ir", "P", "P", "P", "P", "P", "Ga", "Ga", "Ga", "Ga", "Ga", "As", "As", "As", "As", "As", "Ga", "Ga", "Ga", "Ga", "Ga", "P", "P", "P", "P", "P", "Ga", "Ga", "Ga", "Ga", "Ga", "As", "As", "As", "As", "As", "Ga", "Ga", "Ga", "Ga", "Ga", "P", "P", "P", "P", "P", "Ga", "Ga", "Ga", "Ga", "Ga", "As", "As", "As", "As", "As", "Ga", "Ga", "Ga", "Ga", "Ga", "P", "P", "P", "P", "P", "Ga", "Ga", "Ga", "Ga", "Ga", "As", "As", "As", "As", "As", "Ga", "Ga", "Ga", "Ga", "Ga", "P", "P", "P", "P", "P", "Sn", "Ga", "Ga", "Ga", "Ga", "Ir", "Sn", "Sn", "Sn", "Ir", "Ir", "Sn", "Sn", "Sn", "Ir", "Ir", "Ir", "Sn", "Sn", "Sn", "Ir", "Ir", "Ir", "Sn", "Sn", "Sn", "Ir", "Ir", "Ir", "Sn", "Sn", "Sn", "Ir", "Ir", "Ir", "Sn", "Sn", "Sn", "Ir", "Ir", "Ir", "Sn", "Sn", "Sn"], "cartesian_positions_angstrom": [[-7.978, -3.701, -18.46], [-7.942, 2.872, -18.423], [-4.03, -2.392, -18.39], [-2.599, -0.074, -18.039], [-6.518, -1.426, -17.908], [-10.48, -2.682, -18.009], [-3.323, -4.396, -16.648], [-7.349, -5.83, -16.556], [-7.185, 0.75, -16.549], [-8.025, -3.428, -15.841], [-8.023, 3.095, -15.782], [-4.012, -2.039, -15.724], [-10.442, -2.667, -15.186], [-2.509, 0.011, -15.14], [-9.013, -0.383, -15.057], [-5.149, -5.461, -15.021], [-5.323, 1.411, -14.752], [-6.433, -1.624, -14.782], [-9.905, -4.103, -13.44], [-5.916, -3.517, -13.407], [-2.017, -0.823, -13.066], [-5.902, -0.236, -12.964], [-1.904, -3.094, -12.895], [-7.904, -3.909, -12.069], [-7.84, 3.774, -11.928], [-4.018, -3.732, -11.895], [-3.916, -0.214, -11.7], [-7.835, 0.151, -11.645], [-3.953, -5.885, -10.634], [-7.831, -5.896, -10.543], [-7.91, -1.991, -10.473], [-7.788, 2.054, -10.205], [-3.954, -2.036, -10.165], [-5.875, -5.889, -9.078], [-9.882, -1.97, -9.058], [-5.772, 1.98, -8.93], [-5.998, -1.98, -8.916], [-1.937, -1.976, -8.844], [-5.916, -3.968, -7.633], [-9.807, -3.9, -7.632], [-1.958, 0.048, -7.626], [-9.825, -0.051, -7.61], [-5.892, 0.004, -7.605], [-7.861, -3.929, -6.276], [-7.86, -0.004, -6.272], [-3.943, -3.936, -6.287], [-3.921, 0.001, -6.277], [0.011, 0.005, -6.288], [-7.861, -1.965, -4.842], [-7.861, 1.965, -4.842], [-3.93, -1.965, -4.842], [-3.93, 1.965, -4.842], [-3.93, -5.896, -4.842], [-9.826, -1.965, -3.402], [-1.965, -1.965, -3.402], [-5.896, -1.965, -3.402], [-5.896, 1.965, -3.402], [-5.896, -5.896, -3.402], [-9.826, -3.931, -2.06], [-1.965, -3.931, -2.06], [-5.896, -3.931, -2.06], [-5.896, 0.0, -2.06], [-1.965, 0.0, -2.06], [-7.861, -3.931, -0.719], [-7.861, 0.0, -0.719], [-3.93, -3.931, -0.719], [-3.93, 0.0, -0.719], [0.0, 0.0, -0.719], [-7.861, -1.965, 0.719], [-7.861, 1.965, 0.719], [-3.93, -1.965, 0.719], [-3.93, 1.965, 0.719], [-3.93, -5.896, 0.719], [-9.826, -1.965, 2.159], [-1.965, -1.965, 2.159], [-5.896, -1.965, 2.159], [-5.896, 1.965, 2.159], [-5.896, -5.896, 2.159], [-9.826, -3.931, 3.501], [-1.965, -3.931, 3.501], [-5.896, -3.931, 3.501], [-5.896, 0.0, 3.501], [-1.965, 0.0, 3.501], [-7.861, -3.931, 4.842], [-7.861, 0.0, 4.842], [-3.93, -3.931, 4.842], [-3.93, 0.0, 4.842], [0.0, 0.0, 4.842], [-7.877, -1.963, 6.267], [-7.808, 1.971, 6.307], [-3.892, -1.948, 6.257], [-3.904, 1.958, 6.312], [-4.01, -5.914, 6.259], [-9.907, -2.027, 7.627], [-5.871, -1.959, 7.652], [-1.926, -1.868, 7.714], [-5.84, 1.956, 7.786], [-5.898, -5.93, 7.821], [-2.08, -3.935, 8.868], [-5.896, -3.877, 9.042], [-5.765, -0.063, 9.103], [-9.788, -3.907, 9.089], [-1.954, -0.014, 9.255], [-7.946, -0.708, 10.269], [-3.917, -3.418, 10.254], [-7.816, -3.426, 10.414], [-7.752, 3.637, 10.506], [-3.933, -0.408, 10.735], [-3.535, -2.342, 12.404], [-4.808, 1.654, 12.473], [-8.809, 0.59, 12.631], [-4.861, -4.667, 12.774], [-7.337, 2.826, 12.734], [-7.452, -3.862, 12.797], [-9.832, -2.894, 13.167], [-6.006, -1.682, 13.195], [-1.929, -0.346, 13.227], [-6.625, 0.664, 14.208], [-2.681, -4.533, 14.226], [-6.643, -5.931, 14.246], [-3.444, -2.37, 15.513], [-7.347, 2.847, 15.577], [-7.37, -3.707, 15.604], [-9.884, -2.72, 15.858], [-5.925, -1.415, 15.873], [-1.993, -0.127, 15.895], [-4.499, -5.756, 16.046], [-8.412, -0.528, 16.055], [-4.488, 0.805, 16.035], [-1.293, -2.279, 17.258], [-9.15, -4.874, 17.284], [-5.227, -3.576, 17.278], [-9.855, -2.718, 18.63], [-5.954, -1.433, 18.646], [-1.986, -0.118, 18.645], [-8.433, -0.483, 18.894], [-4.503, 0.807, 18.855], [-4.488, -5.738, 18.866], [-3.064, -3.5, 18.866], [-6.998, 1.756, 18.857], [-6.989, -4.821, 18.895], [-11.603, -3.988, 20.304], [-7.703, -2.71, 20.302], [-3.758, -1.373, 20.266], [-8.412, -0.575, 21.648], [-4.523, 0.713, 21.678], [-4.425, -5.774, 21.65]]}}], "notes_on_the_results": {"notes": ["the chemical potentials given are in the middle of the range that the two crystals allow; the search could add or remove atoms at those, as if from a reservoir, and the interface energy includes what that gained; had the two crystals been their only source, with pure elements left over, the same cells would give about 1.1 J/m², or less if those elements reacted in turn"]}, "run_times": ["structure search with the learned potential PET-MAD, 4 runs (147 to 189 atoms): 559 to 962 s each on 16 vCPUs (AMD EPYC).", "r²SCAN relaxation in our DFT code (189 atoms): 313 s on 60 vCPUs (AMD EPYC).", "r²SCAN single point in our DFT code (189 atoms): 585 s on 60 vCPUs (AMD EPYC).", "r²SCAN relaxation in our DFT code, 3 runs (147 to 167 atoms): 167 to 317 s each on 16 vCPUs (AMD EPYC).", "r²SCAN single point in our DFT code, 3 runs (147 to 167 atoms): 97 to 131 s each on 60 vCPUs (AMD EPYC)."]}